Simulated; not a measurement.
{"formula": "Hf2ZrSn", "space_group": "P4/mmm", "property": "orbital make-up of the electronic states", "method": {"name": "r²SCAN, with Löwdin's projections of the states", "program": "our DFT code", "known_error": "In our tests on 61 crystals, our DFT code and VASP agreed within 0.05 eV on a centre and 1 point on a share nine times in ten, but another choice of orbitals often changes a share by 10 to 60% of itself, and typically moves a centre by 0.1 eV, or by 0.3 for an early metal's d and 0.7 for a metal's p."}, "notes": ["Our DFT code projects the states on free atoms' orbitals, made orthogonal by Löwdin's method, and our own script averages over energy, so counts and shares are approximate.", "A shell's centre is the mean energy of the middle 80% of its filled states, over all its element's atoms, and its marks are the means around their 10% and 90% points. Its count includes its share of the bonds, so a formally empty shell has one too.", "Energies are from the Fermi level, and states are counted down to −17 eV. A shell may have gaps between its marks, so its centre is a mean and needn't be a level. Weight in a distant band can pull a mark far out, and the centre too.", "Densities of states are of both spins, and are converged to about 5%, except beside narrow peaks and in dips. Those at the Fermi level are averaged over about 0.1 eV, so beside a steep edge they take in its tail.", "The rest of the states lies in shells that aren't named, such as most elements' outer s, or in no orbital, as between the atoms. Most metals' empty p shells aren't projected on, so their neighbours' counts and shares take in part of that weight.", "These states are calculated without spin–orbit coupling, which would split Hf 5d and Sn 5p."], "structure": {"cell": {"a": 4.449, "c": 4.404}, "sites": [["Hf", "2e", 0, 0.5, 0.5], ["Zr", "1a", 0, 0, 0], ["Sn", "1c", 0.5, 0.5, 0]], "relaxed_in": "r²SCAN", "starting_structure": "a calculated one from the Alexandria database"}, "values": {"filled_shells": {"Hf 5d": {"electrons_per_atom": 3.0, "centre_eV": -1.76, "lower_mark_eV": -4.7, "upper_mark_eV": -0.4}, "Zr 4d": {"electrons_per_atom": 3.2, "centre_eV": -1.69, "lower_mark_eV": -4.3, "upper_mark_eV": -0.3}, "Sn 5s": {"electrons_per_atom": 1.2, "centre_eV": -8.45, "lower_mark_eV": -9.2, "upper_mark_eV": -6.3}, "Sn 5p": {"electrons_per_atom": 3.1, "centre_eV": -3.26, "lower_mark_eV": -5.0, "upper_mark_eV": -1.2}}, "states_at_the_fermi_level_per_eV_per_atom": 0.81, "mean_states_per_eV_per_atom_in_ranges_from_the_fermi_level": {"−1.5 to 0 eV": 0.91, "−0.3 to 0 eV": 0.7, "0 to 0.3 eV": 1.13, "0 to 1.5 eV": 0.72}, "shares_at_the_fermi_level_percent": {"Hf 5d": 45, "Zr 4d": 34, "Sn 5p": 10, "Sn 5s": 1, "the rest": 11}, "states_at_the_fermi_level_per_eV_per_atom_of_its_element": {"Hf 5d": 0.72, "Zr 4d": 1.1, "Sn 5s": 0.017, "Sn 5p": 0.32}}, "ground_state": {"method": "r²SCAN", "program": "our DFT code", "energy_above_hull_meV_per_atom": 71, "magnetic_order": "none"}, "notes_on_the_results": {"notes": ["Within 1.5 eV of the Fermi level the density of states, per eV and atom and averaged over about 0.1 eV, is highest (1.30) at +0.45 eV. It stays above half of that from −1.38 to +0.83 eV. Within 1.5 eV of the Fermi level it is lowest (0.11) at +1.15 eV."]}, "run_times": {"this_property": ["Our DFT code, r²SCAN single point with density of states (4 atoms, 8×8×8 k-mesh, 15×15×15 k-mesh for the density of states): 42 s on 4 vCPUs (Intel Xeon)."]}}